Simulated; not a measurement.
{"formula": "Sr3Se2S", "space_group": "P-3m1", "property": "Seebeck coefficient against doping and temperature", "of": {"carriers": "holes"}, "method": {"name": "Boltzmann equation at a constant relaxation time, on HSE06's bands with spin–orbit coupling, as our own script fitted them to its levels and r²SCAN's", "program": "The DFT code and BoltzTraP2 26.3.1", "known_error": "In our only tests with gaps over 1 eV in r²SCAN, on three oxides and TiCoSb, whose gaps reach 2.2 eV, it fell short of all 14 measured coefficients, typically by a third. Our checks add no k-points between the lines that a note describes, so a value can occasionally be off by several times what they show, above all where many bands cross near an edge, as in a supercell."}, "notes": ["Each mass is that of one parabolic band with as many holes and the same conductivity or Seebeck coefficient.", "The values without an axis are for grains of all orientations side by side.", "While one sign of carrier conducts, the coefficient depends on how the relaxation time changes with energy, and not on its length. The second set of values has scattering in proportion to the density of states, which in doped crystals missed measurements by more, nearly always falling short, and sometimes had the wrong sign.", "The highest power factor is sought among the dopings of 10¹⁷ to 10²¹ per cm³ that give the coefficient the carriers' own sign, and leave the Fermi level within 0.5 eV of the gap.", "Doping only moves the Fermi level in the static crystal's bands, which is crude at 10²¹ per cm³. Phonon drag and polarons are left out, and whether the crystal can be so doped or so heated isn't calculated.", "The remaining notes are on the crystal's structure and ground state.", "The gap in r²SCAN+rVV10 is typically 20 to 30% too narrow, by our tests."], "values": {"net_doping_per_cm3": [1e+18, 1e+19, 1e+20, 1e+21], "seebeck_coefficient_microvolt_per_K": {"300 K": [473, 283, 132, 34], "600 K": [592, 395, 211, 71], "900 K": [655, 458, 266, 109]}, "seebeck_coefficient_with_scattering_by_density_of_states_microvolt_per_K": {"300 K": [382, 194, 69, 10], "600 K": [502, 307, 134, 21], "900 K": [570, 373, 186, 40]}, "seebeck_coefficient_by_axis_microvolt_per_K": {"a": {"300 K": [467, 278, 131, 39], "600 K": [594, 398, 216, 79], "900 K": [663, 466, 275, 118]}, "c": {"300 K": [489, 298, 133, 11], "600 K": [584, 386, 195, 31], "900 K": [630, 432, 236, 66]}}, "conductivity_over_relaxation_time_1e18_per_ohm_m_s": {"300 K": [0.036, 0.35, 3.2, 21], "600 K": [0.03, 0.3, 2.9, 20], "900 K": [0.026, 0.26, 2.5, 19]}, "conductivity_over_relaxation_time_by_axis_1e18_per_ohm_m_s": {"a": {"300 K": [0.041, 0.4, 3.5, 26], "600 K": [0.034, 0.34, 3.2, 25], "900 K": [0.029, 0.29, 2.8, 23]}, "c": {"300 K": [0.027, 0.27, 2.6, 12], "600 K": [0.023, 0.23, 2.2, 11], "900 K": [0.018, 0.18, 1.7, 9.8]}}, "fermi_level_below_the_valence_band_top_eV": {"300 K": [-0.07, -0.01, 0.08, 0.28], "600 K": [-0.21, -0.09, 0.04, 0.27], "900 K": [-0.39, -0.21, -0.02, 0.24]}, "conductivity_mass_in_electron_masses": {"300 K": [0.78, 0.8, 0.88, 1.3], "600 K": [0.93, 0.94, 0.99, 1.4], "900 K": [1.1, 1.1, 1.1, 1.5]}, "seebeck_mass_in_electron_masses": {"300 K": [0.85, 0.89, 1.1, 1.1], "600 K": [1.1, 1.1, 1.1, 1.2], "900 K": [1.2, 1.2, 1.2, 1.3]}, "highest_power_factor_over_relaxation_time_1e10_W_per_m_K2_s": {"300 K": 5.7, "600 K": 14, "900 K": 24}, "doping_at_that_power_factor_per_cm3": {"300 K": 1e+20, "600 K": 2e+20, "900 K": 5e+20}, "seebeck_coefficient_at_that_power_factor_microvolt_per_K": {"300 K": 115, "600 K": 148, "900 K": 150}, "gap_of_these_bands_eV": 2.98}, "structure": {"cell": {"a": 4.359, "c": 10.686}, "sites": [["Sr", "1a", 0, 0, 0], ["Sr", "2d", "1/3", "2/3", 0.3406], ["Se", "2d", "1/3", "2/3", 0.8297], ["S", "1b", 0, 0, 0.5]], "relaxed_in": "r²SCAN+rVV10", "starting_structure": "a calculated one from the Open Quantum Materials Database"}, "ground_state": {"method": "r²SCAN+rVV10", "program": "dft", "energy_above_hull_meV_per_atom": 5, "magnetic_order": "none"}, "notes_on_the_results": {"notes": ["The bands are r²SCAN's, corrected by a fit to HSE06's own levels at 48 k-points. Near the edges the fit misses a point that is left out of it by about 1 meV, on average.", "The bands have a gap of 2.98 eV, against a gap of 2.54 eV in r²SCAN with spin–orbit coupling.", "Within 0.3 eV of their top, the valence bands have maxima at Γ (one valley) and at Γ (one valley, 0.06 eV lower).", "The sums count the calculated bands' states within 1.2 eV of the band edges, with BoltzTraP2's limit on the Fermi function's argument (fd._FD_XMAX) set to 60. For the second set, our script finds the mean squared velocity at each energy in bins of 0.005 meV, on up to eight randomly shifted k-meshes.", "BoltzTraP2 interpolated the bands from 459 k-points that symmetry leaves distinct, and misses further points near the edges by about 1 meV. The crystal's lattice planes lie up to 10.7 Å apart, so each k-point near a band edge was put on a line of 12 across the zone, at right angles to those planes. As a check, the sums were repeated with lines of half as many, and with a Fourier series that is smoother from one line to the next, each time with other random shifts. That changes the given tables of Seebeck coefficients and conductivities by 2% or less, with a coefficient's size taken as at least 86 μV/K and at most 500."]}, "run_times": {"this_property": ["r²SCAN single point, 2 runs (6 atoms): 6 s (81 k-points) and 7 s (243 k-points) on 4 vCPUs (AMD EPYC).", "r²SCAN single point with band energies, 2 runs (6 atoms, 81 k-points): 7 s (bands at 11 k-points) and 12 s (bands at 58 k-points) on 4 vCPUs (AMD EPYC).", "r²SCAN+SOC single point with band energies, 3 runs (6 atoms, 81 k-points): from 10 s (bands at 31 k-points) to 23 s (bands at 110 k-points) on 16 vCPUs (AMD EPYC), summing to 49 s.", "r²SCAN+SOC single point with band energies, 2 runs (6 atoms, 81 k-points): 10 s (bands at 7 k-points) and 12 s (bands at 8 k-points) on 4 vCPUs (AMD EPYC).", "Gaussian-process model of a hybrid's correction to the bands, 3 runs: 1 s each on 4 vCPUs (AMD EPYC), summing to 3 s.", "HSE06+SOC single point with band energies, 2 runs (6 atoms, 36 k-points, light settings): 73 s (bands at 23 k-points) and 77 s (bands at 18 k-points) on 16 vCPUs (AMD EPYC).", "r²SCAN+SOC single point with band energies, 2 runs (6 atoms, 81 k-points): 42 s (bands at 136 k-points) and 43 s (bands at 137 k-points) on 16 vCPUs (Intel Xeon).", "BoltzTraP2, band interpolation and Boltzmann transport, 3 runs (6 atoms, 7 bands): from 10 s (459 irreducible k-points) to 18 s (360 irreducible k-points) on 4 vCPUs (AMD EPYC), summing to 41 s.", "BoltzTraP2, band interpolation and search for valleys (6 atoms, 7 bands, 192 irreducible k-points): 3 s on 4 vCPUs (AMD EPYC).", "Together these used 82 vCPU-minutes."]}}